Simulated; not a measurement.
{"title": "SiH₂(g) → SiH₂*, at a bare C atom on otherwise H-covered diamond(111)", "sort": "addition to dangling bonds", "process": "epitaxy on diamond from the vapour, or its doping, pretreatment or contamination", "equation": "SiH₂(g) → SiH₂*", "surface": "H-covered diamond(111): unreconstructed. Each dangling bond bears H, except at the reacting site. The site is two neighbouring top atoms (C and C), of which the first bears nothing and the second H. The step takes place at the first of those two atoms. What it costs to uncover a site isn't counted. In the equation, * marks a group on the surface.", "molecules": ["silylene"], "series": [{"series": "addition to dangling bonds, as the reaction changes (crystal: diamond; face: (111); cover of the other sites: H; other atom's group: H; at a bare C atom)", "what_changes": "the reaction", "here": "SiH₂(g) → SiH₂*"}, {"series": "addition to dangling bonds, as the face changes (reaction: SiH₂(g) → SiH₂*; crystal: diamond; cover of the other sites: H; other atom's group: H; at a bare C atom)", "what_changes": "the face", "here": "(111)"}], "method": {"slab": "The slab has 6 atomic layers, and was built at the bulk's r²SCAN+rVV10 lattice constants. Its lowest two layers are held, as is the underside's ending of H. The top's reconstruction and cover were chosen, and weren't tested against others. For this record DFT relaxed all but the 48 held atoms of the slab's 127 (C₉₆H₃₁), in a periodic cell of 10.06 by 10.06 Å at 120° (0.88 nm²) that is 22.5 Å high.", "dft": "Plane-wave PAW DFT in our DFT code, with a cutoff of 510 eV (around which the plane waves fade out), a 2×2 mesh of k-points shifted from Γ by 0.5 and 0.5 of a step, Gaussian smearing of 0.02 eV and a dipole correction. Each gas is one molecule in a box, at the same cutoff. Structures were converged on r²SCAN+rVV10's own forces, to 0.03 eV/Å unless a doubt says otherwise, by our optimiser, in which a learned potential only chooses the next point. Each energy is then a single point with a search for lower electronic states, magnetic ones included. The values in HSE06-D3(BJ), rev-vdW-DF2, RPBE and ωB97M-V are such single points on r²SCAN+rVV10's structures, and not those methods' own minima or saddles. RPBE has no dispersion term, so can put a state that dispersion binds, as it does a large adsorbed molecule, far too high.", "search": "Paths were searched with the potential PET-MAD (PET-MAD-S 1.6, learned from r²SCAN without spin), with D3(BJ) added. From 1 choice of reacting atoms it relaxed 80 poses with the bonds half made, tried to climb from 8 of them to saddles, and drove the bonds from 10 other starts, and found 10 paths, repeats included. One of the lowest paths was then tried in DFT. A lower path, or another reaction altogether, may exist. Any barrier between the gas and the path's start wasn't searched for in DFT.", "clusters": "A value “on a cluster” is the slab's in ωB97M-V, plus the named method's less ωB97M-V's on C4H11Si, which is cut from each structure around the reacting atoms, with H on its 9 cut bonds. A gas is its own cluster. Those runs are our DFT code's, all-electron and scalar-relativistic, with the functionals in x2c-TZVPPall with added diffuse functions, and with no counterpoise correction. CCSD(T) is on restricted Hartree–Fock orbitals, with a frozen core and frozen natural orbitals, in x2c-TZVPPall, and MP2 adds the step to x2c-QZVPPall with diffuse functions, without extrapolating. Whatever the cluster leaves out, such as most of a molecule's binding by dispersion, stays the hybrid's. As a test of the cut, the change from r²SCAN+rVV10 to ωB97M-V in the reaction energy differs by 0.10 eV between cluster and slab, or 4% of that value.", "zero_point_terms": "They are harmonic, from the vibrations of 7 atoms at and around the reacting bonds, with all the others held. Each is for r²SCAN+rVV10's own states, and needn't suit a method whose value is between others.", "warnings": "The optimiser's points go through the program's interface for dynamics, which can warn of a trajectory's energy whenever the search jumps to an unrelated structure. A real change of electronic state at a given structure shows against its single point, and is then listed as a doubt."}, "known_errors": ["This sort of step missed our check against measurements. Against the measured activation energy of acetylene's sticking on Si(001), with zero-point terms added and the lowest of our mechanisms, r²SCAN+rVV10 was 0.50 eV too low (311% of its size). On the same structures the error was 0.48 eV (302%) in HSE06-D3(BJ), 0.41 eV (255%) in rev-vdW-DF2, 0.01 eV (6%) in RPBE. An apparent activation energy of sticking is only a rough measure of the saddle's energy from the gas.", "In 94 random steps of this kind, a second search with two to four times the tries found a path more than 0.1 eV lower, or one with no barrier, in 6, where barriers averaged 1.0 eV. Six slower ones hadn't ended, and neither search can find a mechanism that wasn't among its routes.", "On our structures, mostly of non-metals, VASP's single points repeated 133 of r²SCAN+rVV10's barriers to 0.008 eV on average (1% of their mean size), and 159 reaction energies to 0.012 eV (1%). A finer k-mesh moved such values by under 0.01 eV on average (under 1%), and by 0.17 eV at most.", "Energies are electronic ones, extrapolated to no smearing, with no zero-point, thermal or entropy terms and no spin–orbit coupling. They hold for this slab and coverage, and the slab's size wasn't varied for this case."], "doubts": ["Some of these results are doubtful; see the notes after them."], "reacting_bonds": {"site_and_mechanism": "one Si atom bonds to the bare site", "bonds_to_form": ["Si128–C6"]}, "outcome": "No barrier was found along this path. DFT followed it downhill to the reacted state. It starts 0.68 eV below the reactants apart, with the gas's nearest atom 2.8 Å from one of the surface's.", "values": [{"quantity": "barrier from the path's start to its end", "definition": "No saddle was found, in r²SCAN+rVV10. The other methods didn't test that.", "eV": {"r²SCAN+rVV10": 0.0}}, {"quantity": "reaction energy", "definition": "The energy of the path's end less that of the reactants apart. It's negative where the step releases energy. The product is the minimum in which this path ends, and may not be the lowest.", "eV": {"r²SCAN+rVV10": -2.69, "CCSD(T) on a cluster": -2.65, "HSE06-D3(BJ)": -2.81, "rev-vdW-DF2": -2.52, "RPBE": -1.86, "ωB97M-V": -2.56}, "agreement": "The slab's 4 methods with dispersion agree on the sign, and span 0.29 eV, or 11% of r²SCAN+rVV10's value. RPBE, without dispersion, has the same sign as r²SCAN+rVV10.", "zero_point_term_to_add_eV": {"r²SCAN+rVV10": 0.15}}], "states": {"about": "All of these are r²SCAN+rVV10's, unless a key names another method. An atom's number is its place in the cell, and a bonded neighbour is any atom within about 1.3 times the sum of the covalent radii, which at a saddle can be a mere contact. Energies count from the surface before the step, with any arriving gas far away. Stiff vibrations are the harmonic ones above 1300 cm⁻¹, of the atoms around the reacting bonds alone. Atoms' moments are Hirshfeld's. A slab's gap and edges are those of the whole thin slab at its k-points, surface states and underside included, so they aren't the material's own. Those points omit Γ, so they can overstate even the slab's gap, and serve only to compare states. Where a molecule has no bound empty level, its LUMO is a state of its box. The dipole is the whole cell's, and is positive where its positive end is on top.", "in_order": [{"state": "the surface before the step", "is": "a minimum", "bonded_neighbours_Å": {"C6": "C18 1.50, C23 1.50, C22 1.50"}, "bader_charges_e": {"C6": -0.09}, "moments_muB": {"cell": 1.0, "C6": 0.59}, "gap_eV": {"r²SCAN+rVV10": 2.29, "HSE06-D3(BJ)": 3.02}, "band_edges_from_the_vacuum_eV": {"r²SCAN+rVV10": {"highest_filled": -4.1, "lowest_empty": -1.81}, "HSE06-D3(BJ)": {"highest_filled": -4.5, "lowest_empty": -1.48}}, "dipole_e_Å": -0.12}, {"state": "the arriving gas", "is": "a molecule of SiH₂", "stiff_vibrations_per_cm": [2040, 2044], "bonded_neighbours_Å": {"Si128": "H130 1.52, H129 1.52"}, "bader_charges_e": {"Si128": 1.38}, "homo_lumo_gap_eV": {"r²SCAN+rVV10": 2.58, "HSE06-D3(BJ)": 3.01}}, {"state": "the path's start", "is": "no minimum, but the point from which DFT's free relaxation began, as the potential's search placed it", "energy_eV": -0.68, "lengths_Å": {"Si128–C6": 3.35}}, {"state": "the path's end", "is": "a minimum", "energy_eV": -2.69, "lengths_Å": {"Si128–C6": 1.96}, "stiff_vibrations_per_cm": [2175, 2191], "bonded_neighbours_Å": {"C6": "C18 1.55, C23 1.55, C22 1.55, Si128 1.96", "Si128": "H129 1.49, H130 1.49, C6 1.96"}, "bader_charges_e": {"C6": -0.67, "Si128": 2.02, "sum over the atoms from the gas": 0.62}, "moments_muB": {"cell": 1.0, "Si128": 0.7}, "gap_eV": {"r²SCAN+rVV10": 1.71, "HSE06-D3(BJ)": 2.31}, "dipole_e_Å": -0.23}]}, "structures": {"about": "Positions in Å of the reacting groups and the atoms that hold them, with the vacuum along +z. The slab is periodic in its plane, so two bonded atoms may be printed a cell apart. The minima and saddles are r²SCAN+rVV10's.", "the path's start": "C6 2.52 2.90 11.60; C18 2.52 1.45 11.22; C22 1.26 3.63 11.23; C23 3.77 3.63 11.23; Si128 2.79 2.84 14.94; H129 1.60 2.79 15.89; H130 3.39 1.54 15.45", "the path's end": "C6 2.52 2.91 11.74; C18 2.52 1.45 11.21; C22 1.26 3.63 11.21; C23 3.77 3.63 11.20; Si128 2.57 2.93 13.70; H129 1.48 3.70 14.35; H130 2.57 1.59 14.34"}, "notes_on_the_results": {"doubts": ["The single point of the arriving gas has a force of 0.24 eV/Å, where the run that made its structure had 0.01."]}, "run_times": ["relaxations with the learned potential PET-MAD and D3(BJ) (127 atoms): 31 s on 8 vCPUs (Intel Xeon).", "search for the step's paths with the learned potential PET-MAD and D3(BJ) (130 atoms): 406 s on 16 vCPUs (AMD EPYC).", "r²SCAN+rVV10 relaxation in our DFT code, with the learned potential PET-MAD choosing the steps (127 atoms): 168 s on 16 vCPUs (Intel Xeon 6975P-C).", "r²SCAN+rVV10 single point in our DFT code, with a search for lower electronic states, 3 runs (127 to 130 atoms): 62 to 157 s each on 16 vCPUs (AMD EPYC, AMD EPYC 9755, Intel Xeon).", "r²SCAN+rVV10 relaxation of a molecule in our DFT code, with the learned potential PET-MAD choosing the steps (3 atoms): 16 s on 8 vCPUs (AMD EPYC).", "r²SCAN+rVV10 single point of a molecule in our DFT code, with a search for lower electronic states (3 atoms): 55 s on 8 vCPUs (AMD EPYC).", "r²SCAN+rVV10 search for saddles and their ends in our DFT code, with the learned potential PET-MAD choosing the steps (130 atoms): 655 s on 16 vCPUs (Intel Xeon).", "rev-vdW-DF2 single point of a molecule in our DFT code, with a search for lower electronic states (3 atoms): 14 s on 8 vCPUs (AMD EPYC).", "RPBE single point of a molecule in our DFT code, with a search for lower electronic states (3 atoms): 8 s on 8 vCPUs (AMD EPYC).", "HSE06-D3(BJ) single point of a molecule in our DFT code, with a search for lower electronic states (3 atoms): 20 s on 8 vCPUs (AMD EPYC).", "ωB97M-V single point of a molecule in our DFT code, with a search for lower electronic states (3 atoms): 45 s on 8 vCPUs (AMD EPYC).", "rev-vdW-DF2 single point in our DFT code, with a search for lower electronic states, 2 runs (127 to 130 atoms): 81 to 183 s each on 16 vCPUs (AMD EPYC).", "RPBE single point in our DFT code, with a search for lower electronic states, 2 runs (127 to 130 atoms): 37 to 54 s each on 16 vCPUs (AMD EPYC).", "HSE06-D3(BJ) single point in our DFT code, with a search for lower electronic states, 2 runs (127 to 130 atoms): 253 to 737 s each on 16 vCPUs (AMD EPYC, Intel Xeon).", "ωB97M-V single point in our DFT code, with a search for lower electronic states, 2 runs (127 to 130 atoms): 666 to 1,269 s each on 16 vCPUs (AMD EPYC, AMD EPYC 9755).", "r²SCAN+rVV10 force constants by finite differences in our DFT code, 2 runs (127 to 130 atoms): 489 to 752 s each on 16 vCPUs (Intel Xeon).", "r²SCAN+rVV10 force constants by finite differences in our DFT code (3 atoms): 43 s on 8 vCPUs (AMD EPYC).", "single points of a molecule or a capped cluster in HSE06-D3(BJ), ωB97M-V, r²SCAN+rVV10, in a triple-zeta basis, in our DFT code, 3 runs (3 to 16 atoms): 4 to 20 s each on 8 vCPUs (AMD EPYC, Intel Xeon).", "CCSD(T) of a molecule or a capped cluster in a triple-zeta basis, with MP2 in a quadruple-zeta one, in our DFT code, 3 runs (3 to 16 atoms): 5 to 269 s each on 8 vCPUs (AMD EPYC, Intel Xeon)."]}